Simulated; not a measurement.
{"formula": "Y2Rh2Ag", "space_group": "P4/mbm", "property": "optical response and colour of a metal", "method": {"name": "r²SCAN", "program": "dft", "known_error": "In our tests on 21 metals, its reflectance near 633 nm missed the measured one by 4 percentage points in the median, but by 19 to 28 in copper, TiN and AuAl₂, and in an earlier test by 38 in VN."}, "notes": ["The spectrum is that of independent particles, without local fields or spin–orbit coupling. The free electrons' damping isn't calculated, but taken as 0.1 eV. The transitions between bands are smeared by 0.1 eV, and their lifetimes, which would smooth peaks and dips, are left out.", "A reflectance is a flat surface's at normal incidence, and the colour is that of its mirror reflection in daylight. They and ε are means over polarisations. The film is free-standing and has that mean ε, and the sunlight is AM1.5G. The sphere is far smaller than the wavelength, and a value for a range is a mean over photon energy.", "r²SCAN puts the filled d bands of Ag too high, so any transitions from them begin too low, in a true metal by some tenths of an eV.", "The lowest plasmon is taken as the first energy at which ε₁ rises through zero with an ε₂ under 2, or under 5 if that zero is sharp. The strongest peak of energy loss can lie far higher. Over 8 eV ε₁ often grazes zero, so the plasmon can be many eV wide, and another zero could have counted. Its energy hasn't been tested against measurement."], "structure": {"cell": {"a": 7.364, "c": 3.744}, "sites": [["Y", "4g", 0.1694, 0.6694, 0], ["Rh", "4h", 0.3665, 0.8665, 0.5], ["Ag", "2b", 0, 0, 0.5]], "relaxed_in": "r²SCAN", "starting_structure": "a calculated one from the Alexandria database"}, "values": {"unscreened_plasma_energy_of_free_electrons_eV": 3.61, "least_unscreened_plasma_energy_over_polarisations_eV": 3.44, "polarisation_of_plasmon_and_onset": "along c", "lowest_plasmon_eV": 11.63, "interband_onset_eV": null, "reflectance_percent": {"450 nm": 58, "550 nm": 59, "633 nm": 58, "650 nm": 58}, "permittivity_at_633_nm": {"ε1": 0.08, "ε2": 26}, "interband_ε2": {"0.5 eV": 20, "0.75 eV": 27, "1 eV": 29, "1.25 eV": 30, "1.5 eV": 29, "2 eV": 25, "3 eV": 12, "5 eV": 6.2}, "colour_CIELAB": {"L*": 81, "a*": 0, "b*": 1, "C*": 1}, "sunlight_absorbed_by_an_opaque_piece_percent": 42, "daylight_through_a_10_nm_film_percent": 19, "width_of_hyperbolic_range_eV": 0.0, "absorption_of_a_small_sphere_in_water_um2_per_um3": {"400 to 700 nm": 15, "700 to 1350 nm": 4.3}, "mean_interband_ε2_from_800_to_2500_nm": 28}, "ground_state": {"method": "r²SCAN", "program": "dft", "energy_above_hull_meV_per_atom": 42, "magnetic_order": "none"}, "notes_on_the_results": {"notes": ["The free electrons' plasma energy is 3.61 eV (3.4 across c and 3.9 along c). The plasmon is given for light polarised along c, where the crystal conducts best. That polarisation's ε₁ first rises through zero at 0.76 eV, but with an ε₂ of 23 that is too damped to count as a plasmon. The lowest zero that is sharp, or has little loss, is the plasmon at 11.63 eV.", "Up to 8 eV, the mean ε₂ of the transitions between bands has a local peak of 30 at 1.3 eV. For light polarised along c, the ε₂ of the transitions between bands is already over 1 at 0.3 eV, the lowest energy that is looked at, so no onset is given. A clear window, in which it stays under 1 just above the plasmon, is looked for only where the plasmon lies under 5 eV.", "At 633 nm, by axis, ε is 2.4 + 27i across c and −4.6 + 24i along c. Depending on the polarisation, it reflects 57% across c and 60% along c, a contrast of 3 points.", "The absorption of a small sphere of it in water has no strong, clear peak between 0.5 and 5 eV, but rises to 76 μm² per μm³ by 5 eV. The sphere's plasmon needs ε₁ near −3.5 and a small ε₂.", "From 1.71 eV to 2.08 eV, ε₁ is negative for one polarisation and positive for another, and that is the widest of several such stretches. But to count as hyperbolic it has to be larger in size than ε₂ in both, and no such range is 0.05 eV wide. Within that stretch it comes nearest at 1.85 eV, where ε is 3.7 + 27i across c and −3.9 + 27i along c."]}, "run_times": {"this_property": ["r²SCAN single point with independent-particle optics (10 atoms, 300 k-points, 150-point k-mesh for the optics, 177 bands, k·p interpolation between the k-points): 1.8 min on 4 vCPUs (AMD EPYC)."]}}